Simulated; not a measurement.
{"formula": "Re6Se7I4", "space_group": "R3c", "property": "point defect", "of": {"defect": "F on I's site", "site": ["I", "18b", 0.0684, 0.3992, 0.9493]}, "method": {"name": "HSE06 supercell at one k-point, with the atoms held where r²SCAN+rVV10 left them after a search in PBEsol, and corrected for its size", "program": "VASP 6.6.1, with our DFT code for the band gap and the permittivities, and pydefect 0.10.1 for the correction"}, "notes": ["Charges from +2 to −2 were calculated, in a supercell of 68 atoms whose images lie 10.3 Å apart. There, at one mean-value k-point, away from Γ, VASP relaxed 16 defect structures with PBEsol, and then, with r²SCAN+rVV10, the best at each charge that the defect held. A relaxation stops, often at its first step in the second functional, once it is predicted to gain under 4 meV more in the first or 8 meV in the second, and that gain is counted. One that runs out of steps may have up to 50 meV left. The size correction (after Kumagai and Oba) uses a static permittivity of 6.3 to 7.3 by axis. Of two sites it is on the one that is lowest at a charge of 0, by 0.03 eV in PBEsol. Its other charges were started only there, and on another site its levels may differ.", "An electron that might trap itself beside it wasn't sought. Only the nearest neighbours are listed, so longer bonds may be left out.", "The remaining notes are on the crystal's structure and ground state.", "The gap in r²SCAN+rVV10 is typically 20 to 30% too narrow, by our tests.", "With spin–orbit coupling a gap in r²SCAN+rVV10 is usually too narrow, so it needn't be nearer the real one than the gap without."], "caution": "Some of these results are doubtful; see the notes after them.", "values": {"host_band_gap_eV": 2.49, "stable_charges": [0, -1], "transition_levels": [{"charges": "0/-1", "above_valence_band_eV": 2.15, "below_conduction_band_eV": 0.34}]}, "structure": {"cell": {"a": 10.274, "c": 31.978}, "sites": [["Re", "18b", 0.0175, 0.1544, 0], ["Re", "18b", 0.1561, 0.018, 0.5668], ["Se", "6a", 0, 0, 0.4367], ["Se", "18b", 0.0352, 0.3001, 0.0648], ["Se", "18b", 0.0686, 0.3686, 0.169], ["I", "6a", 0, 0, 0.1397], ["I", "18b", 0.0684, 0.3992, 0.9493]], "relaxed_in": "r²SCAN+rVV10", "starting_structure": "a guess, made by putting other elements into another crystal's structure, and relaxing or resizing it with learned potentials"}, "ground_state": {"method": "r²SCAN+rVV10", "program": "our DFT code", "energy_above_hull_meV_per_atom": 0, "magnetic_order": "none"}, "notes_on_the_results": {"notes": ["VASP then ran HSE06 on two of the defect's structures and on the perfect cell, with the atoms held. Those are the states that were stable in r²SCAN or might become so, and the hybrid hasn't tested any other charge. The valence-band top is the perfect cell's highest level, moved by r²SCAN's step from its k-point to the true top, and the gap of 2.5 eV is HSE06's by our DFT code. These values leave out spin–orbit coupling, which narrows the ground state's gap by 0.29 eV.", "As the Fermi level rises through the gap, the defect's charge goes from 0 to −1. (0/−1) lies 2.15 eV above the valence-band top and 0.34 eV below the conduction-band bottom. No positive state was found to be stable in the gap.", "Counting from the valence-band top, the study from r²SCAN+rVV10's energies, in the same gap, has (0/−1) at 2.17 eV.", "At a charge of 0, it has 2 Re at 2.18 to 2.23 Å, where I had 2 Re at 2.81 Å, and lies 0.9 Å off the site. At a charge of −1, with one unpaired electron and 80% of the atoms' spin on one Re, it has 1 Re at 1.98 Å, where I had 2 Re at 2.81 Å (of which 1 Re is now 3.15 Å away), and lies 0.9 Å off the site.", "HSE06 often makes so wide a gap too narrow, by a few tenths of an eV or, in the widest, by over 2 eV, so levels may lie further from one edge or both than is given, and one just inside the true gap may be missed.", "The remaining notes are on the crystal's structure and ground state.", "The ground state's band edges weren't searched for again with spin–orbit coupling, so its gap with that may be too wide."], "on_the_method": {"known_error": "This sort of defect wasn't checked systematically, but donors' levels deeper than 0.1 eV were 0.3 eV from measured ones on average, and anion vacancies' 0.5 eV."}}, "run_times": {"this_property": ["Our DFT code, r²SCAN single point (34 atoms, 16 k-points): 32 s on 4 vCPUs (Intel Xeon).", "Our DFT code, r²SCAN single point (34 atoms, 50 k-points): 42 s on 16 vCPUs (Intel Xeon).", "Our DFT code, r²SCAN single point with band energies, 3 runs (34 atoms): from 26 s (16 k-points, bands at 19 k-points) to 31 s (16 k-points, bands at 14 k-points) on 16 vCPUs, summing to 84 s.", "Our DFT code, HSE06 single point with band energies (34 atoms, 2×2×2 k-mesh, bands at 1 k-point): 7.7 min on 32 vCPUs (Intel Xeon).", "Our DFT code, r²SCAN DFPT Γ-point phonons, permittivity and Born charges with their ground state (34 atoms, 16 k-points, further k-points of its own for the field's response): 8.0 min on 16 vCPUs (Intel Xeon).", "pydefect, finite-size charge corrections, 15 runs: 2 to 5 s each on 4 vCPUs, summing to 57 s.", "Its runs, timed or not, include those on the perfect crystal, and the semilocal search for the defect's structures."]}}